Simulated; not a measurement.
{"formula": "Ag5SbS4", "space_group": "Cmc2_1", "property": "relaxed structure and ground state", "method": {"name": "revPBE+D3", "program": "dft", "in_general": "The crystal is relaxed with density functional theory in a plane-wave PAW code, using revPBE+D3, with spin. That is revPBE, a GGA functional, with the D3(BJ) correction for dispersion forces. DFT starts from a learned potential's guess (PET-MAD or PET-OMat) where that lies near the starting structure, and from the starting structure too where the guess goes far. A few collinear magnetic orders are tried wherever a moment survives, and the relaxation keeps the starting symmetry unless such an order lowers it. All this is at 0 K, for perfectly ordered crystals, without zero-point energy, spin–orbit coupling or a Hubbard U."}, "structure": {"cell": {"a": 7.768, "b": 12.189, "c": 8.212}, "sites": [["Ag", "4a", 0, 0.1521, 0], ["Ag", "8b", 0.1902, 0.0659, 0.3006], ["Ag", "8b", 0.1801, 0.376, 0.1313], ["Sb", "4a", 0, 0.3272, 0.5671], ["S", "4a", 0, 0.0409, 0.6075], ["S", "4a", 0, 0.4897, 0.9355], ["S", "8b", 0.2314, 0.266, 0.3806]], "relaxed_in": "revPBE+D3", "starting_structure": "a measured one from the Crystallography Open Database", "before_relaxation": {"space_group": "Cmc2_1", "cell": {"a": 7.833, "b": 12.458, "c": 8.527}, "sites": [["Ag", "4a", 0, 0.1451, 0], ["Ag", "8b", 0.1861, 0.0648, 0.3393], ["Ag", "8b", 0.1856, 0.3769, 0.1554], ["Sb", "4a", 0, 0.3309, 0.5687], ["S", "4a", 0, 0.0276, 0.6461], ["S", "4a", 0, 0.4858, 0.964], ["S", "8b", 0.2294, 0.267, 0.4008]]}}, "values": {"volume_Å3_per_atom": 19.44, "density_g_per_cm3": 6.74, "formation_energy_eV_per_atom": -0.108, "band_gap_eV": 0.62, "least_direct_gap_eV": 0.7, "magnetic_order": "none"}, "measured": ["Measured at an unlisted temperature: a = 7.833 Å, b = 12.458 Å and c = 8.527 Å (Leitl et al., Mineralogical Magazine, 2009; COD 9013429). The relaxed volume is 6.6% smaller. In the measured cell, the relaxed fractional coordinates put every atom within 0.22 Å of its measured place."], "notes_on_the_results": {"notes": ["Relaxed Ag₅SbS₄: space group Cmc2_1, 20 atoms in the primitive cell, 19.44 Å³ per atom, 6.74 g/cm³", "Neighbours: Ag1 has 3 S at 2.51 Å and 4 Ag (2 at 3.06 and 2 at 3.25 Å). Ag2 has 4 S at 2.53 to 2.94 Å and 4 Ag at 2.88 to 3.06 Å. Ag3 has 5 S (4 at 2.48 to 2.78 and 1 at 3.30 Å) and 4 Ag at 2.80 to 3.25 Å. Sb has 3 S at 2.48 Å [SbS₃ trigonal pyramid]. S1 has 7 Ag at 2.51 to 2.94 Å. S2 has 1 Sb at 2.48 Å and 6 Ag (2 at 2.54, 2 at 2.73 and 2 at 3.30 Å). S3 has 1 Sb at 2.48 Å and 4 Ag at 2.48 to 2.78 Å. The shortest Ag–Sb distance is 3.34 Å.", "Formation energy: −0.108 eV per atom, from fcc Ag (space group Fm-3m), rhombohedral Sb (space group R-3m) and orthorhombic S₈ (space group Fddd).", "Magnetism: no moments survive from a start with parallel spins.", "Band gap (revPBE+D3): 0.62 eV, indirect, from the zone-boundary point k = (0, 1, 0.5) to Γ. The least direct gap is 0.70 eV, at a point near k = (0, 0.11, 0). Here k is in the reciprocal axes of the conventional cell."]}, "run_times": {"this_calculation": ["revPBE+D3 single point, 3 runs (20 atoms): from 35 s (3×3×3 k-mesh, spin-polarised) to 60 s (90 k-points) on 4 vCPUs (Intel Xeon), summing to 2.5 min.", "revPBE+D3 relaxation, 2 runs (20 atoms, 48 k-points): 10 s (2 steps) and 26 s (9 steps) on 16 vCPUs (AMD EPYC).", "revPBE+D3 single point with band energies (20 atoms, 60 k-points, bands at 76 k-points): 50 s on 16 vCPUs (AMD EPYC).", "revPBE+D3 single point with band energies, 3 runs (20 atoms, 60 k-points): from 26 s (bands at 4 k-points) to 66 s (bands at 25 k-points) on 4 vCPUs (Intel Xeon), summing to 2.5 min.", "s-dftd3, D3 dispersion energies at several volumes (20 atoms): 1 s on 4 vCPUs (AMD EPYC).", "Together these used 43 vCPU-minutes."]}}